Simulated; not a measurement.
{"series": "IrCl(CO)3* → IrCl(CO)2* + CO*, on the clean faces of conductors", "what_changes": "the face", "about": "These values are gathered from the members' own records, and the series may have further members that aren't given here. A pair of members is compared in the methods that have both. The methods disagree on it if two put it in opposite orders, each by more than any stated margin, and it's otherwise too close to tell if one is within that margin. Signs are counted likewise. A percentage is null where the mean size is within the margin. Agreement between methods doesn't show that they're right.", "quantities": [{"quantity": "the reaction's energy, in eV", "methods_and_checks": ["Plane-wave PAW DFT. rev-vdW-DF2 made the structures and vibrations, from starts that learned potentials proposed, and r²SCAN+rVV10, optB88-vdW and RPBE are single points on those structures. optB88-vdW is close kin to rev-vdW-DF2, so their agreement shows little, and RPBE has no dispersion, so it binds large fragments too weakly. A star marks what is adsorbed. Each fragment is alone in its cell on a clean face, where a film that grows is crowded and rough. Energies are electronic, with no zero-point energy unless they say so. Against 9 binding energies of H, O and small molecules on Ru, Rh and Ir, derived from measurements, the mean absolute error was 0.33 eV (29% of the mean size) in rev-vdW-DF2, 0.49 (43%) in r²SCAN+rVV10, 0.33 (29%) in optB88-vdW and 0.29 (25%) in RPBE. In rev-vdW-DF2, all of them were too strong. RPBE's error is mostly that of NH₃ and two alkanes, which it binds too weakly or not at all. In rev-vdW-DF2, 7 differences between them of over 0.2 eV (0.61 on average) were 25% off, and 100% had the right sign. So rev-vdW-DF2 missed our pass mark (0.2 eV and 25%, with differences under 50% off and 85% right in sign). Trends between faces are barely tested. No measured case had a halogen, a precursor or a large ligand, or was on Mo or a compound. In all 26 whole reactions that were checked against tabulated enthalpies (of metal halides, carbonyls and RuO₄), all four methods put the way from the gaseous precursor to the film too far uphill, by a mean 1.6 to 1.9 eV a molecule (47% to 57% of the mean size). Their spread doesn't show this error, and how it's shared among the steps is unknown."], "members": [{"member": "Ir(111)", "rev-vdW-DF2": -0.59, "r²SCAN+rVV10": -0.6, "optB88-vdW": -0.61, "RPBE": -0.77}, {"member": "IrAl(110)", "rev-vdW-DF2": -0.76, "r²SCAN+rVV10": -0.87, "optB88-vdW": -0.75, "RPBE": -1.03}, {"member": "IrSi(011)", "rev-vdW-DF2": -0.51, "r²SCAN+rVV10": -0.6, "optB88-vdW": -0.44, "RPBE": -0.65}], "agreement": {"margin": 0.05, "all methods but RPBE": {"on_each_member's_sign": {"agree": 3, "disagree": 0}, "on_each_pair's_order": {"agree": 2, "disagree": 0, "too_close_to_tell": 1}}, "all methods": {"on_each_member's_sign": {"agree": 3, "disagree": 0}, "on_each_pair's_order": {"agree": 2, "disagree": 0, "too_close_to_tell": 1}}, "r²SCAN+rVV10 against rev-vdW-DF2": {"on_each_member's_sign": {"agree": 3, "disagree": 0}, "on_each_pair's_order": {"agree": 2, "disagree": 0, "too_close_to_tell": 1}, "mean_difference": -0.07, "mean_absolute_difference_as_percent_of_the_mean_size": 11.3, "mean_absolute_difference_in_changes_between_members_as_percent_of_their_mean_size": 40.0}, "optB88-vdW against rev-vdW-DF2": {"on_each_member's_sign": {"agree": 3, "disagree": 0}, "on_each_pair's_order": {"agree": 3, "disagree": 0}, "mean_difference": 0.02, "mean_absolute_difference_as_percent_of_the_mean_size": 5.4, "mean_absolute_difference_in_changes_between_members_as_percent_of_their_mean_size": 36.0}, "RPBE against rev-vdW-DF2": {"on_each_member's_sign": {"agree": 3, "disagree": 0}, "on_each_pair's_order": {"agree": 3, "disagree": 0}, "mean_difference": -0.197, "mean_absolute_difference_as_percent_of_the_mean_size": 31.7, "mean_absolute_difference_in_changes_between_members_as_percent_of_their_mean_size": 52.0}}}, {"quantity": "the barrier, as the rise from the reactants to the highest of them, the top and the products, in eV", "methods_and_checks": ["Plane-wave PAW DFT. rev-vdW-DF2 made the structures and vibrations, from starts that learned potentials proposed, and r²SCAN+rVV10, optB88-vdW and RPBE are single points on those structures. optB88-vdW is close kin to rev-vdW-DF2, so their agreement shows little, and RPBE has no dispersion, so it binds large fragments too weakly. A star marks what is adsorbed. Each fragment is alone in its cell on a clean face, where a film that grows is crowded and rough. Energies are electronic, with no zero-point energy unless they say so. Against 15 barriers of small molecules on Ru, Rh, Ir and NiAl, derived from measurements (three are those of functionals that match molecular beams, one of them RPBE), the mean absolute error was 0.41 eV (46% of the mean size) in rev-vdW-DF2, 0.50 (55%) in r²SCAN+rVV10, 0.35 (39%) in optB88-vdW and 0.16 (18%) in RPBE. On average rev-vdW-DF2 put the 7 from the gas 0.56 eV (77%) too low, the 5 splittings on the surface 0.29 eV (31%) too low and the 3 recombinations 0.28 eV (22%) too high. In rev-vdW-DF2, 29 differences between them of over 0.2 eV (0.87 on average) were 58% off, and 86% had the right sign. So rev-vdW-DF2 missed our pass mark (0.2 eV and 25%, with differences under 50% off and 85% right in sign). RPBE met it. Trends between faces are barely tested. No measured case had a halogen, a precursor or a large ligand, or was on Mo or a silicide. In all 26 whole reactions that were checked against tabulated enthalpies (of metal halides, carbonyls and RuO₄), all four methods put the way from the gaseous precursor to the film too far uphill, by a mean 1.6 to 1.9 eV a molecule (47% to 57% of the mean size). Their spread doesn't show this error, and how it's shared among the steps is unknown."], "members": [{"member": "Ir(111)", "note": "On PET-MAD the molecule broke as it landed in 22 of 64 tries, so it probably also has a faster way to split than this one.", "rev-vdW-DF2": 0.02, "r²SCAN+rVV10": 0.02, "optB88-vdW": 0.03, "RPBE": 0.02}, {"member": "IrAl(110)", "note": "Further bonds part past its top. On PET-MAD the molecule broke as it landed in 47 of 112 tries, so it probably also has a faster way to split than this one.", "rev-vdW-DF2": 0.12, "r²SCAN+rVV10": 0.15, "optB88-vdW": 0.07, "RPBE": 0.0}, {"member": "IrSi(011)", "note": "On PET-MAD the molecule broke as it landed in 38 of 112 tries, so it probably also has a faster way to split than this one.", "rev-vdW-DF2": 0.05, "r²SCAN+rVV10": 0.02, "optB88-vdW": 0.06, "RPBE": 0.01}], "agreement": {"margin": 0.05, "all methods but RPBE": {"on_each_member's_sign": {"agree": 1, "disagree": 0, "too_close_to_tell": 2}, "on_each_pair's_order": {"agree": 0, "disagree": 0, "too_close_to_tell": 3}}, "all methods": {"on_each_member's_sign": {"agree": 0, "disagree": 0, "too_close_to_tell": 3}, "on_each_pair's_order": {"agree": 0, "disagree": 0, "too_close_to_tell": 3}}, "r²SCAN+rVV10 against rev-vdW-DF2": {"on_each_member's_sign": {"agree": 1, "disagree": 0, "too_close_to_tell": 2}, "on_each_pair's_order": {"agree": 2, "disagree": 0, "too_close_to_tell": 1}, "mean_difference": 0.0, "mean_absolute_difference_as_percent_of_the_mean_size": 31.6, "mean_absolute_difference_in_changes_between_members_as_percent_of_their_mean_size": 60.0}, "optB88-vdW against rev-vdW-DF2": {"on_each_member's_sign": {"agree": 1, "disagree": 0, "too_close_to_tell": 2}, "on_each_pair's_order": {"agree": 0, "disagree": 0, "too_close_to_tell": 3}, "mean_difference": -0.01, "mean_absolute_difference_as_percent_of_the_mean_size": 36.8, "mean_absolute_difference_in_changes_between_members_as_percent_of_their_mean_size": 60.0}, "RPBE against rev-vdW-DF2": {"on_each_member's_sign": {"agree": 0, "disagree": 0, "too_close_to_tell": 3}, "on_each_pair's_order": {"agree": 0, "disagree": 0, "too_close_to_tell": 3}, "mean_difference": -0.0533, "mean_absolute_difference_as_percent_of_the_mean_size": 84.2, "mean_absolute_difference_in_changes_between_members_as_percent_of_their_mean_size": 120.0}}}]}